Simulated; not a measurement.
{"subject": "Diffusion of one Cu adatom on Ta(110) with Cu in a quarter of its top layer", "series": ["Adatoms on Ta(110) with Cu in a quarter of its top layer, in which the adatom changes", "Cu adatoms on Ta(110), with a solute in a quarter of its top layer, in which the solute changes"], "substrate": "The cell has Cu₄Ta₆₀ and one adatom, in 11.41 × 11.41 Å at 109°, and is 22.5 Å high. It was cut from the bcc crystal (a = 3.294 Å in r²SCAN+rVV10), with close-packed rows along x, and its lowest 32 atoms are held. The added element's arrangement is a chosen model, p(2×2), and wasn't compared with others, such as mixed, clustered or misfitted ones. The clean slab was relaxed in each semilocal method, also from one random shake, which found nothing lower by over 0.02 eV. No other reconstruction was tried, whatever the real face does.", "method": {"r²SCAN+rVV10": "Plane-wave PAW in the DFT code, with a cutoff of 450 eV (the middle of a smooth one), 3 × 3 k-points centred on Γ, Gaussian smearing of 0.15 eV extrapolated to zero, and a dipole correction. Sites and saddles were run without spin, unless a test of each found a lower magnetic state. Each site and saddle is converged to 0.03 eV/Å on DFT's own forces, and each saddle's DFT curvature along its path is negative or nearly zero, unless a doubt says otherwise. Forces had an SCF tolerance of 1e-6 eV an atom, which is looser than the default. Each energy had the default, and the program's search for lower electronic states.", "PBEsol": "Converged in the same way at its own lattice constant (-0.4%), with a cutoff of 420 eV. Its points began at r²SCAN+rVV10's, and it had no search of its own for other sites or paths.", "RPBE": "Converged in the same way at its own lattice constant (+1.4%), with a cutoff of 420 eV. Its points began at r²SCAN+rVV10's, and it had no search of its own for other sites or paths.", "search": "The learned potential PET-MAD-S v1.6.0, corrected to this case's 19 r²SCAN+rVV10 points, proposed the structures. From 13 unlike places it found 3 sites and traced 8 paths between sites, and 5 exchanges with one surface atom, of which DFT followed the lowest if it came within about 0.6 eV of the hops. Every energy here is DFT's, but which sites a saddle joins, and the stability of each point in other directions, rest on that corrected potential. An exchange that DFT didn't follow can still end far below the adatom's lowest site.", "left_out": "The energies have no zero-point or thermal part, and no spin–orbit coupling. The cell is neutral, and the surface has no defects but those named."}, "known_errors": ["No measurement on a strained, capped, alloyed or partly covered metal was compared. Against 87 measured barriers on flat faces, mostly of metals, r²SCAN+rVV10's median error is 26% (0.08 eV), more often too high than too low, which misses our mark of 20%. Between cases that share an adatom or a substrate and differ by over 0.1 eV, it has the right order in 169 of 186 pairs, with a mean error of 47% of the mean difference. The measurements have errors too, and those of different laboratories sometimes differ severalfold. On the 67 that all three have, the median errors are 25% in r²SCAN+rVV10, 26% in PBEsol and 19% in RPBE.", "Against 26 measured adsorption energies of metal atoms, nearly all on metals, r²SCAN+rVV10's median error is 26% (0.53 eV; always guessing the measured median gives 15%), and it binds too strongly in 21. That misses our mark of 10%.", "A harder search from other starts, begun on another potential, was made for 24 random cases of this sort. It changed none of 31 barriers by over 0.03 eV, and 2 more had a value in only one of the searches. Rearranged structures are only met by chance, and it met one over 0.1 eV below the usual search's lowest in 1 of those cases. In one its lowest site was 1.6 eV (20%) higher.", "In 15 random cases on flat metals, two more layers with a finer k-mesh and more vacuum changed barriers by a mean of 0.01 eV (2% of their mean size) and at most 0.03 eV, and adsorption energies by a mean of 0.04 eV (1% or less of their mean size) and at most 0.14 eV. In 1 case the larger cell gave no barrier. In one more the two cells' lowest sites were unlike structures, 2.8 eV apart.", "In 11 random cases on flat metals, a wider cell changed barriers by a mean of 0.01 eV (3% of their mean size) and at most 0.07 eV, and adsorption energies by a mean of 0.04 eV (1% of their mean size) and at most 0.11 eV. In one more the two cells' lowest sites were unlike structures, 1.1 eV apart."], "meanings": "An adsorption energy is from the clean slab and the free atom, and is negative where the atom binds. A barrier for hopping is the highest saddle on the lowest route that was found from the adatom's lowest site to a copy of it, less that site's energy. A structure counts as rearranged, and not as a site, if an atom of the slab has left its place, or if the adatom lies over 2 Å below where it would touch the slab from above (by covalent radii).", "energies_eV": {"barrier for hopping, in the easiest direction": {"r²SCAN+rVV10": 0.53, "PBEsol": 0.53, "RPBE": 0.364}, "adsorption energy": {"r²SCAN+rVV10": -3.926, "PBEsol": -3.861, "RPBE": -3.041}}, "agreement_between_methods": ["The barrier for hopping spans 0.166 eV among these 3 methods, or 35% of their mean size.", "The adsorption energy spans 0.885 eV among these 3 methods, or 25% of their mean size.", "They agree on the sign of each energy that more than one of them gives."], "rates_per_second": {"about": "At 25, 100, 250 and 400 °C, for crossing one copy of that saddle from the site that its barrier counts from, by transition-state theory with no tunnelling or recrossing. Every method takes r²SCAN+rVV10's prefactors, which treat the adatom alone, on a held slab, as a quantum harmonic oscillator. The prefactors haven't been checked against measurements, and an error of 0.1 eV in a barrier changes a rate 49-fold at 25 °C and 5.6-fold at 400 °C.", "hopping, in the easiest direction": {"prefactor": "2.6e12, 2.6e12, 2.6e12, 2.6e12 (from vibrations of 2.5, 3.8 and 4.9 THz at the site, and 3.2 and 5.4 THz across the saddle)", "r²SCAN+rVV10": "2.9e3, 1.8e5, 2.1e7, 2.8e8", "PBEsol": "2.9e3, 1.8e5, 2.1e7, 2.8e8", "RPBE": "1.9e6, 3.2e7, 8.2e8, 5.0e9", "fastest_over_slowest": "6.4e2, 1.7e2, 40, 17"}}, "routes_in_r²SCAN+rVV10": {"barrier for hopping, in the easiest direction": "Routes of this height span the whole plane. On the corrected potential one of them has 3 moves, of 2.2, 1.0 and 2.8 Å, and advances by (-1.9, 5.4) Å."}, "sites_and_saddles_in_r²SCAN+rVV10": {"lowest site": {"place": "0.3 Å from a long bridge (the lattice's own site)", "nearest_neighbours_A": "1 Cu at 2.38, 1 Ta at 2.58, 2 Ta at 2.75", "height_over_the_clean_slab's_outermost_atom_A": 1.57, "most_displaced_atom_of_the_slab": "Cu, by 0.18 Å", "adatom's_Bader_charge_e": -0.4, "adatom's_Hirshfeld_moment_muB": 0.0, "change_in_the_work_function_eV": -0.04, "atoms_around_the_adatom_A": "Cu 0.00 0.00 0.00; Cu -0.90 -1.27 -1.79; Ta 1.20 1.69 -1.54; Ta -1.63 1.52 -1.61; Ta 1.98 -1.04 -1.61; Ta 0.18 0.25 -3.78; Ta -3.69 -1.11 -1.64; Ta 0.18 -3.85 -1.64"}, "saddle of the hop": {"energy_over_the_lowest_site_eV": 0.53, "place": "0.3 Å from a short bridge", "nearest_neighbours_A": "1 Ta at 2.51, 1 Ta at 2.53", "height_over_the_clean_slab's_outermost_atom_A": 2.0, "most_displaced_atom_of_the_slab": "Ta, by 0.08 Å", "adatom's_Bader_charge_e": -0.4, "adatom's_Hirshfeld_moment_muB": 0.0, "change_in_the_work_function_eV": -0.12, "adatom's_rough_share_of_the_motion_along_the_path": 0.96, "atoms_around_the_adatom_A": "Cu 0.00 0.00 0.00; Ta 1.47 0.28 -2.01; Ta -1.45 0.26 -2.06; Cu -0.48 -2.40 -2.18; Ta 0.48 2.93 -2.01; Ta 2.36 -2.40 -2.06"}}, "clean_surface": {"work_function_eV": {"r²SCAN+rVV10": 4.48, "PBEsol": 4.44, "RPBE": 4.19}, "top_layer's_d_band_centre_from_the_Fermi_level_eV": {"r²SCAN+rVV10": {"Cu": -2.94, "Ta": 1.08}}}, "free_atom": {"moment_muB": {"r²SCAN+rVV10": 1.0, "PBEsol": 1.0, "RPBE": 1.0}}, "run_times": ["r²SCAN+rVV10 relaxation of a bulk metal in the DFT code (1 atoms): 12 s on 8 vCPUs (AMD EPYC).", "r²SCAN+rVV10 relaxation of a clean slab (64 atoms): 868 s on 16 vCPUs (AMD EPYC).", "search for sites and paths on the learned potential PET-MAD-S v1.6.0 (65 atoms): 290 s on 8 vCPUs (AMD EPYC).", "r²SCAN+rVV10 single points that steer the search in the DFT code, 5 runs (65 atoms): 119 to 918 s each on 16 vCPUs (AMD EPYC, Intel Xeon).", "search for sites and paths on the learned potential PET-MAD-S v1.6.0, corrected to the DFT points so far, 3 runs (65 atoms): 561 to 762 s each on 8 vCPUs (AMD EPYC).", "r²SCAN+rVV10 points that settle a minimum, and its search for lower states, in the DFT code (65 atoms): 2,135 s on 16 vCPUs (Intel Xeon).", "r²SCAN+rVV10 points that settle a saddle, and its search for lower states, in the DFT code (65 atoms): 1,232 s on 16 vCPUs (AMD EPYC).", "r²SCAN+rVV10 single point of a clean slab, with the search for lower states, in the DFT code (64 atoms): 2,420 s on 16 vCPUs (Intel Xeon).", "r²SCAN+rVV10 states of a free atom in the DFT code (1 atoms): 31 s on 8 vCPUs (AMD EPYC).", "r²SCAN+rVV10 single points for the adatom's vibrations in the DFT code, 2 runs (65 atoms): 985 to 1,731 s each on 16 vCPUs (Intel Xeon).", "PBEsol relaxation of a bulk metal in the DFT code (1 atoms): 8 s on 8 vCPUs (AMD EPYC).", "PBEsol relaxation of a clean slab, 2 runs (64 atoms): 83 to 957 s each on 16 vCPUs (Intel Xeon).", "PBEsol single point of a clean slab, with the search for lower states, in the DFT code (64 atoms): 557 s on 16 vCPUs (Intel Xeon).", "PBEsol states of a free atom in the DFT code (1 atoms): 11 s on 8 vCPUs (AMD EPYC).", "PBEsol points that settle a minimum, and its search for lower states, in the DFT code (65 atoms): 520 s on 16 vCPUs (AMD EPYC).", "PBEsol points that settle a saddle, and its search for lower states, in the DFT code (65 atoms): 1,198 s on 16 vCPUs (AMD EPYC 9755).", "RPBE relaxation of a bulk metal in the DFT code (1 atoms): 9 s on 8 vCPUs (AMD EPYC).", "RPBE relaxation of a clean slab, 2 runs (64 atoms): 43 to 898 s each on 16 vCPUs (AMD EPYC, Intel Xeon 6975P-C).", "RPBE single point of a clean slab, with the search for lower states, in the DFT code (64 atoms): 1,324 s on 16 vCPUs (AMD EPYC 9755).", "RPBE states of a free atom in the DFT code (1 atoms): 11 s on 8 vCPUs (AMD EPYC).", "RPBE points that settle a minimum, and its search for lower states, in the DFT code (65 atoms): 754 s on 16 vCPUs (AMD EPYC).", "RPBE points that settle a saddle, and its search for lower states, in the DFT code (65 atoms): 1,140 s on 16 vCPUs (AMD EPYC)."]}